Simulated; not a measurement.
{"formula": "Cu2TcCl6", "space_group": "R-3", "property": "relaxed structure and formation energy", "method": {"name": "r²SCAN+rVV10", "program": "dft", "known_error": "On layered crystals in our tests, it missed measured formation enthalpies by 0.08 eV per atom and volumes by 1.9% on average. Its competing phases and elements may have used any of our builds. Put on one zero, their energies agreed within 0.13 meV per atom in nine of ten, but about one magnetic run in fifty ended in another state."}, "notes": ["A learned potential took the relaxation's first steps, and DFT finished it. No distortion of lower symmetry was looked for, except any that an order of spins or orbitals brings, so the crystal may be unstable against one.", "The hull is built from a list of measured and predicted phases of these elements, in the same method. Most of those were relaxed by a learned potential and then loosely by DFT, which in a few left the potential's cell as it was.", "In our tests the cohesive energies of 22 transition metals missed by 0.4 eV per atom on average, and a compound carries its elements' errors in proportion.", "The density takes Tc's mass number as 98.", "The formation energy is relative to fcc Cu, hcp Tc and Cl₂ molecules.", "Our list of phases has no other structure of this formula, so none was compared.", "r²SCAN binds monovalent Cu in halides too weakly against divalent Cu and the metal, by 0.3 to 0.5 eV for each Cu atom in our tests against measurement. So it makes the real CuCl, CuBr and CuI unstable, and halides with less Cu too stable.", "Technetium has no stable isotope, so this crystal is radioactive.", "A non-collinear magnetic order, of which none was calculated, may be lower.", "Its gap is called direct or indirect in the zone of the magnetic cell, which is twice as large as the crystal's primitive cell and folds its bands.", "Without a U, the gap in r²SCAN+rVV10 of a compound with moments on an open d shell can be several times too narrow.", "r²SCAN+rVV10 can choose the wrong magnetic order, or give one to a crystal that really has none."], "caution": "Some of these results are doubtful; see the notes after them.", "values": {"formation_energy_eV_per_atom": -0.891, "energy_above_hull_meV_per_atom": 0, "cohesive_energy_eV_per_atom": 3.42, "band_gap_eV": 0.84, "gap_is_direct": false, "least_direct_gap_eV": 0.9, "density_g_per_cm3": 3.82, "volume_Å3_per_atom": 21.12, "magnetic_order": "antiferromagnetic", "kind_of_order_is_decided_in_this_method": true, "net_moment_μB_per_formula_unit": 0.0, "dimensions_of_bonding": 2, "is_polar": false, "nearest_neighbours_Å": {"Cu–Cl": 2.21, "Tc–Cl": 2.37}, "neighbours": {"Cu": "3 Cl at 2.21 Å [CuCl₃ trigonal plane]", "Tc": "6 Cl at 2.37 Å [TcCl₆ octahedron]", "Cl": "1 Cu at 2.21 Å and 1 Tc at 2.37 Å (Cu–Cl–Tc 113°)"}, "shortest_distances_of_other_pairs_Å": {"Cu–Tc": 3.82}, "lowest_mixture_of_other_formulas": [{"formula": "Cu3Cl4", "space_group": "I-42m", "share_of_atoms": 0.518, "formation_energy_eV_per_atom": -0.725, "structure_is_from": "OQMD"}, {"formula": "TcCl3", "space_group": "R-3m", "share_of_atoms": 0.296, "formation_energy_eV_per_atom": -0.983, "structure_is_from": "the Materials Project"}, {"formula": "TcCl4", "space_group": "Pbca", "share_of_atoms": 0.185, "formation_energy_eV_per_atom": -1.039, "structure_is_from": "the Materials Project"}], "energy_above_that_mixture_meV_per_atom": -31}, "structure": {"cell": {"a": 6.187, "c": 17.206}, "sites": [["Cu", "6c", 0, 0, 0.2551], ["Tc", "3a", 0, 0, 0], ["Cl", "18f", -0.0173, 0.3019, 0.9192]], "relaxed_in": "r²SCAN+rVV10", "before_relaxation": {"source": "a calculated one, made by putting other elements into a structure from the Materials Project or the Crystallography Open Database and relaxing it with the learned potential PET-OMat", "space_group": "R-3", "cell": {"a": 6.38, "c": 18.903}, "sites": [["Cu", "6c", 0, 0, 0.2669], ["Tc", "3a", 0, 0, 0], ["Cl", "18f", 0.0027, 0.3037, 0.9257]]}}, "notes_on_the_results": {"notes": ["Through its 3 Cl, Cu shares corners with 3 Tc. Through its 6 Cl, Tc shares corners with 6 Cu.", "The strongest bonds, judged by their lengths, form layers, and the shortest contact between those is Cu–Cl at 3.56 Å.", "The relaxed crystal is itself among the listed phases, one from our own calculations.", "In its magnetic order, a distortion strains the crystal by up to 0.3% and shifts atoms by up to 0.02 Å, which is averaged out in the structure that is given."]}, "run_times": {"relaxation_and_ground_state": ["r²SCAN+rVV10 single point, 7 runs: from 7 s (9 atoms, 4×4×4 k-mesh, light settings) to 16 s (18 atoms, 32 k-points, spin-polarised, light settings) on 4 vCPUs (AMD EPYC), summing to 85 s.", "r²SCAN+rVV10 single point, 6 runs (spin-polarised): from 6 s (18 atoms, 32 k-points, light settings) to 11 s (18 atoms, 54 k-points, light settings) on 16 vCPUs (AMD EPYC), summing to 54 s.", "r²SCAN+rVV10 relaxation, 3 runs (spin-polarised): from 13 s (9 atoms, 100 k-points, 7 steps) to 29 s (18 atoms, 108 k-points, 5 steps) on 16 vCPUs, summing to 71 s.", "r²SCAN+rVV10 single point with band energies, 3 runs (18 atoms, 108 k-points, spin-polarised): from 22 s (bands at 15 k-points) to 38 s (bands at 83 k-points) on 16 vCPUs (AMD EPYC), summing to 96 s.", "Together these used 65 vCPU-minutes."]}}